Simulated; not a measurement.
{"formula": "ScF3", "space_group": "R-3c", "property": "relaxed structure and formation energy", "method": {"name": "r²SCAN", "program": "dft", "known_error": "On oxides and halides in our tests, it missed measured formation enthalpies by 0.07 eV per atom and volumes by 1% on average. Its competing phases and elements may have used any of our builds. Put on one zero, their energies agreed within 0.13 meV per atom in nine of ten, but about one magnetic run in fifty ended in another state."}, "notes": ["The hull is built from a list of measured and predicted phases of these elements, in the same method. Most of those were relaxed by a learned potential and then loosely by DFT, which in a few left the potential's cell as it was.", "In our tests the cohesive energies of 22 transition metals missed by 0.4 eV per atom on average, and a compound carries its elements' errors in proportion.", "The formation energy is relative to hcp Sc (ferromagnetic in r²SCAN, unlike the real metal; the moments lower that metal by about 40 meV per Sc atom) and F₂ molecules.", "The gap of a halide in r²SCAN is typically 25 to 35% too narrow, by our tests."], "caution": "Some of these results are doubtful; see the notes after them.", "values": {"formation_energy_eV_per_atom": -4.256, "energy_above_hull_meV_per_atom": 0, "cohesive_energy_eV_per_atom": 5.92, "band_gap_eV": 7.06, "gap_is_direct": true, "least_direct_gap_eV": 7.06, "density_g_per_cm3": 2.64, "volume_Å3_per_atom": 16.01, "magnetic_order": "none", "dimensions_of_bonding": 3, "is_polar": false, "nearest_neighbours_Å": {"Sc–F": 2.02}, "neighbours": {"Sc": "6 F at 2.02 Å [ScF₆ octahedron]", "F": "2 Sc at 2.02 Å (166° apart)"}, "lowest_mixture_of_other_formulas": [{"formula": "F2", "space_group": "C2/c", "share_of_atoms": 0.75, "formation_energy_eV_per_atom": -0.048, "structure_is_from": "the Materials Project"}, {"formula": "Sc", "share_of_atoms": 0.25}], "energy_above_that_mixture_meV_per_atom": -4220}, "measured": ["Measured at 300 K, in space group Pm-3m: a = 4.012 Å (Hu et al., Journal of the American Chemical Society, 2014; COD 4127282). The relaxed volume is 0.8% smaller. The relaxed crystal is less symmetric than the measured one: its cell's shape differs by strains of up to 0.7%, and its atoms are displaced by up to 0.25 Å. The measured crystal has half as many atoms in its primitive cell.", "The measured enthalpy of formation is −4.221 ± 0.021 eV per atom, at 298 K, by fluorine calorimetry, for the crystal whose published structure has space group Pm-3m (quoted by Nikitin et al., 2023).", "The measured bulk modulus is 61 ± 3 GPa, at about 298 K, by high-pressure x-ray diffraction, on a powder, for the crystal whose published structure has space group Pm-3m (Baxter, thesis, 2020).", "The measured hardness is 2.58 GPa, a Vickers hardness, under 0.3 N, at room temperature, by microindentation, on a single crystal, for the crystal whose published structure has space group Pm-3m (Karimov et al., Crystals, 2019).", "The measured pressure of the first change of structure is 0.7 GPa, to a rhombohedral phase with tilted octahedra, at room temperature, for the crystal whose published structure has space group Pm-3m (quoted by Bird et al., arXiv:1911.12695, 2019).", "The measured melting point is 1822 K, for the crystal whose published structure has space group Pm-3m (quoted by Karimov et al., Crystals, 2019).", "The measured mean linear thermal expansion is −3.4 × 10⁻⁶/K, a mean over that range, from 300 to 800 K, for the crystal whose published structure has space group Pm-3m (quoted by Wang et al., arXiv:1612.02755, 2016).", "The measured highest infrared-active phonon that isn't an LO mode is 520 cm⁻¹, by infrared absorption, for the crystal whose published structure has space group Pm-3m (Piskunov et al., Physical Review B, 2016).", "The measured refractive index is 1.4, for light of 589 nm, by refractometry, on a single crystal, for the crystal whose published structure has space group Pm-3m (Karimov et al., Crystals, 2019).", "The measured isotropic chemical shift of its F atoms is about −36 ppm, relative to CFCl₃, by magic-angle-spinning NMR, on a powder, for the crystal whose published structure has space group Pm-3m (Sadoc et al., arXiv:1105.1645, 2011).", "A measured enthalpy of formation is usually for about 298 K, and from the elements in their standard states. It includes zero-point motion and the heat that the compound and its elements take up from 0 K, which a calculated formation energy leaves out.", "Measured on ScF3 (Pm-3m): cohesive energy 5.86 eV per atom (heats of formation).", "Measured: density 2.62 g/cm³.", "Measured on ScF3 (Pm-3m): formation enthalpy -1629.2 kJ/mol (298 K).", "Measured on ScF3 (Pm-3m): volume 16.15 Å³/atom (300 K, diffraction)."], "structure": {"cell": {"a": 5.639, "c": 13.953}, "sites": [["Sc", "6b", 0, 0, 0], ["F", "18e", 0.4562, 0, 0.25]], "relaxed_in": "r²SCAN", "before_relaxation": {"source": "a calculated one from the Open Quantum Materials Database", "space_group": "R-3c", "cell": {"a": 5.012, "c": 13.769}, "sites": [["Sc", "6b", 0, 0, 0], ["F", "18e", 0.3421, 0, 0.25]]}}, "notes_on_the_results": {"notes": ["DFT reaches this structure both by itself and after a learned potential has taken the relaxation's first steps. No distortion of lower symmetry was looked for, except any that an order of spins or orbitals brings, so the crystal may be unstable against one.", "The crystal's relaxation moved far from the starting structure.", "Through its 6 F, Sc shares corners with 6 Sc (Sc–F–Sc 166°).", "Another structure of this formula, a measured one (COD 4127282) in space group Pm-3m, is level with the crystal, and its volume is about 2% larger.", "No moments survive from a start with parallel spins.", "The band gap is direct, at Γ."]}, "run_times": {"relaxation_and_ground_state": ["The learned potential PET-MAD, first guess at the structure, which DFT may not use (8 atoms): 14 s on 4 vCPUs (AMD EPYC).", "r²SCAN single point, 3 runs (8 atoms): from 5 s (108 k-points, spin-polarised) to 8 s (7×7×7 k-mesh) on 4 vCPUs, summing to 20 s.", "r²SCAN relaxation, 3 runs (8 atoms, 4×4×4 k-mesh): from 5 s (2 steps) to 13 s (9 steps) on 4 vCPUs, summing to 25 s.", "r²SCAN single point with band energies, 2 runs (8 atoms, 4×4×4 k-mesh): 4 s (bands at 3 k-points) and 6 s (bands at 60 k-points) on 4 vCPUs (Intel Xeon).", "Together these used 4.6 vCPU-minutes."]}}